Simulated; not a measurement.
{"material": "amorphous Y₂O₃ on In₂AsP", "family": "amorphous insulators on silicon, germanium and other cubic channels", "design": {"channel": "In2AsP", "host": "Y", "guest": null, "share": 0.1, "nitrogen": 0}, "what": "one periodic stack of partly crystallised Y₂O₃ and In₂AsP(001), with two interfaces", "formula": "In48Y56As20O96P20", "method": "A stack is periodic, with two abrupt interfaces on In₂AsP(001), and has no native oxide, interlayer, hydrogen or fixed charge. Both of the channel's faces end in In. The insulator has just enough extra anions to take the electrons of the faces' cut bonds. The channel is an unstrained, ordered cell of eight atoms, and not a random alloy. The insulator was melted and quenched between the faces by the learned potential PET-MAD, with every mass set to 25 u, under restraints that keep the channel whole, its back bonds free of anions, the anions apart and the film unpolarised. Then r²SCAN relaxed it for up to about eight steps at one k-point, with the channel's inner planes held, and lined up the two sides by the potentials at their atoms. The insulator's edges are medians over 6 cells of the glass alone, which PET-MAD quenched and r²SCAN relaxed. They are from PBE0 with 1/ε∞ of exact exchange, in one snapshot of PET-MAD's zero-point and 300 K vibrations. The channel's edges are HSE06's at r²SCAN's lattice, with the valence edge raised as spin–orbit coupling raises r²SCAN's. The code is our DFT code, but for the channel's lattice and spin–orbit shift and the glass's ε∞, which are VASP's.", "check_against_measurements": {"summary": "This method failed its check, against internal photoemission from one group on 12 channels and photoemission from seven groups on silicon. Between channels, a change in the insulator's conduction edge over the channel's valence edge was 0.68 eV off (root mean square), where 0.5 was allowed and predicting no change gives 0.70. A change of insulator was 0.69 eV off for electrons, against 0.64, and 0.87 for holes, against 0.92. Without silica, both were about twice as far off as predicting no change. Against internal photoemission, the conduction edges of insulators other than silica lay 0.5 eV too low on silicon, on average, and 0.5 eV too high on germanium. Barriers for holes were 0.7 eV too high on average, and Al₂O₃'s and HfO₂'s on silicon 0.9 to 2.3 eV too high. Nine of the alloy channels weren't compared, SiGe among them. The channel's gap, which the barrier for electrons subtracts, is unchecked, as are the density, the permittivity and the bonds.", "properties": {}}, "caveats": ["The potential feels no long-range field, and it sets where the ions near the interface end up, and so the interface's dipole. Melting eight pairs again in r²SCAN moved their mean barriers by up to 0.7 eV, and the standard errors leave that out.", "A stack has a gap if r²SCAN gives it over 0.3 eV at its one k-point. The others are averaged in, and the mean is unsound if they are the majority.", "By our own rule, a cell is partly crystallised if its cations' strongest Bragg peak is over half a perfect crystal's. Glassy ones have 0.15 to 0.4 of it, and some lie between.", "The hybrid's gaps of these glasses can miss those of real films by about 2 eV either way. Silica's is 9.9 eV against a measured 8.9 (Afanas'ev and Stesmans, 2000)."], "this_stack": {"electron_barrier_ev": 2.7, "hole_barrier_ev": 2.021, "r2scan_gap_at_one_k_point_ev": 0.232}, "mean_of_all_stacks": {"electron_barrier_ev": 2.58, "hole_barrier_ev": 2.14, "percent_with_a_gap": 90.0}, "partly_crystallised": true, "strongest_bragg_peak_of_the_cations": 0.685, "mean_atom_of_the_channel_faces": {"bonds_to_insulator_anions": 2.25, "bonds_to_insulator_cations": 0.0, "bonds_along_the_face": 0.125, "share_with_under_four_bonds": 0.062}, "largest_force_left_ev_angstrom": 0.291, "quench_ps": 13.8, "structure_from_learned_potential": {"lattice_angstrom": [[12.012, 0.0, 0.0], [0.0, 12.012, 0.0], [0.0, 0.0, 33.002]], "sites_fractional": [["In", 0.9923, 0.9971, 0.4493], ["In", 0.2863, 0.2944, 0.4572], ["In", 0.0326, 0.5242, 0.457], ["In", 0.1612, 0.728, 0.4693], ["In", 0.5216, 0.9959, 0.453], ["In", 0.7084, 0.2448, 0.4673], ["In", 0.5097, 0.5079, 0.4464], ["In", 0.7515, 0.768, 0.4585], ["P", 0.1386, 0.3854, 0.41], ["As", 0.3801, 0.1288, 0.4142], ["P", 0.1264, 0.8747, 0.411], ["As", 0.3634, 0.6463, 0.4162], ["P", 0.6311, 0.3703, 0.4082], ["As", 0.8717, 0.1492, 0.4121], ["P", 0.6303, 0.8713, 0.4054], ["As", 0.8753, 0.6286, 0.4138], ["In", 0.0109, 0.2569, 0.3657], ["In", 0.2505, 0.0038, 0.3665], ["In", 0.0029, 0.7514, 0.3652], ["In", 0.2562, 0.5128, 0.3654], ["In", 0.5052, 0.2484, 0.3643], ["In", 0.7546, 0.0087, 0.3661], ["In", 0.5, 0.7472, 0.3653], ["In", 0.7513, 0.5029, 0.3654], ["P", 0.125, 0.125, 0.3185], ["As", 0.375, 0.375, 0.3185], ["P", 0.125, 0.625, 0.3185], ["As", 0.375, 0.875, 0.3185], ["P", 0.625, 0.125, 0.3185], ["As", 0.875, 0.375, 0.3185], ["P", 0.625, 0.625, 0.3185], ["As", 0.875, 0.875, 0.3185], ["In", 0.004, 0.0, 0.273], ["In", 0.246, 0.25, 0.273], ["In", 0.004, 0.5, 0.273], ["In", 0.246, 0.75, 0.273], ["In", 0.504, 0.0, 0.273], ["In", 0.746, 0.25, 0.273], ["In", 0.504, 0.5, 0.273], ["In", 0.746, 0.75, 0.273], ["P", 0.125, 0.375, 0.2275], ["As", 0.375, 0.125, 0.2275], ["P", 0.125, 0.875, 0.2275], ["As", 0.375, 0.625, 0.2275], ["P", 0.625, 0.375, 0.2275], ["As", 0.875, 0.125, 0.2275], ["P", 0.625, 0.875, 0.2275], ["As", 0.875, 0.625, 0.2275], ["In", 0.004, 0.25, 0.182], ["In", 0.246, 0.0, 0.182], ["In", 0.004, 0.75, 0.182], ["In", 0.246, 0.5, 0.182], ["In", 0.504, 0.25, 0.182], ["In", 0.746, 0.0, 0.182], ["In", 0.504, 0.75, 0.182], ["In", 0.746, 0.5, 0.182], ["P", 0.125, 0.125, 0.1365], ["As", 0.375, 0.375, 0.1365], ["P", 0.125, 0.625, 0.1365], ["As", 0.375, 0.875, 0.1365], ["P", 0.625, 0.125, 0.1365], ["As", 0.875, 0.375, 0.1365], ["P", 0.625, 0.625, 0.1365], ["As", 0.875, 0.875, 0.1365], ["In", 0.0108, 0.9924, 0.0898], ["In", 0.2516, 0.2436, 0.0889], ["In", 0.0036, 0.4988, 0.0889], ["In", 0.2423, 0.7519, 0.0893], ["In", 0.5038, 0.0031, 0.0887], ["In", 0.7416, 0.2547, 0.0924], ["In", 0.4984, 0.5044, 0.0904], ["In", 0.7446, 0.7529, 0.0904], ["P", 0.1256, 0.3672, 0.0436], ["As", 0.377, 0.1188, 0.0369], ["P", 0.1343, 0.8782, 0.0383], ["As", 0.3601, 0.6179, 0.0438], ["P", 0.6235, 0.3778, 0.0456], ["As", 0.8751, 0.127, 0.0503], ["P", 0.6303, 0.8806, 0.042], ["As", 0.8746, 0.6321, 0.0424], ["In", 0.0199, 0.2231, 0.0023], ["In", 0.2578, 0.9929, 0.9802], ["In", 0.0251, 0.7351, 0.9952], ["In", 0.2418, 0.482, 0.9926], ["In", 0.4953, 0.2716, 0.9962], ["In", 0.7587, 0.0144, 0.9991], ["In", 0.4943, 0.7507, 0.0055], ["In", 0.7219, 0.5265, 0.0018], ["Y", 0.7602, 0.2454, 0.8028], ["Y", 0.27, 0.5064, 0.8672], ["O", 0.4815, 0.2761, 0.6907], ["O", 0.9145, 0.3155, 0.6935], ["O", 0.3366, 0.0895, 0.8168], ["O", 0.5817, 0.3119, 0.8022], ["O", 0.5476, 0.5726, 0.6418], ["Y", 0.7965, 0.7974, 0.9314], ["Y", 0.7936, 0.0015, 0.519], ["O", 0.1873, 0.8654, 0.6091], ["O", 0.3413, 0.0881, 0.7072], ["O", 0.1284, 0.3897, 0.8468], ["Y", 0.2325, 0.036, 0.643], ["O", 0.9223, 0.1898, 0.9509], ["O", 0.1833, 0.2452, 0.5033], ["Y", 0.2535, 0.262, 0.8194], ["Y", 0.9993, 0.2635, 0.8676], ["O", 0.7128, 0.817, 0.5209], ["O", 0.8829, 0.8787, 0.8803], ["Y", 0.246, 0.4959, 0.6248], ["Y", 0.9514, 0.5429, 0.6856], ["Y", 0.4896, 0.9969, 0.6874], ["O", 0.4758, 0.552, 0.7447], ["O", 0.6877, 0.4124, 0.6782], ["O", 0.486, 0.8181, 0.6934], ["Y", 0.5134, 0.7433, 0.6329], ["Y", 0.2429, 0.2355, 0.5669], ["O", 0.1249, 0.4001, 0.7526], ["O", 0.6328, 0.6125, 0.4764], ["O", 0.649, 0.8836, 0.9053], ["O", 0.334, 0.392, 0.5811], ["Y", 0.2518, 0.0131, 0.8735], ["Y", 0.7252, 0.2534, 0.5673], ["Y", 0.9871, 0.5086, 0.5798], ["O", 0.1144, 0.1851, 0.6915], ["O", 0.9448, 0.4242, 0.4968], ["O", 0.2901, 0.221, 0.634], ["O", 0.885, 0.9258, 0.9689], ["Y", 0.267, 0.2548, 0.929], ["O", 0.7041, 0.188, 0.7436], ["Y", 0.4913, 0.9922, 0.5617], ["O", 0.6668, 0.0627, 0.5699], ["Y", 0.5045, 0.2096, 0.7525], ["O", 0.3152, 0.4508, 0.6874], ["O", 0.9087, 0.3896, 0.9033], ["Y", 0.1958, 0.7607, 0.6693], ["Y", 0.9677, 0.8851, 0.7077], ["O", 0.1124, 0.1481, 0.7889], ["O", 0.0554, 0.3192, 0.5743], ["O", 0.4097, 0.1562, 0.5611], ["O", 0.6766, 0.086, 0.9503], ["O", 0.8378, 0.0093, 0.6911], ["O", 0.9237, 0.3214, 0.8046], ["Y", 0.2792, 0.5049, 0.755], ["Y", 0.4705, 0.9609, 0.8153], ["O", 0.0663, 0.4481, 0.6448], ["O", 0.3204, 0.6686, 0.6327], ["Y", 0.7959, 0.7463, 0.5776], ["Y", 0.0012, 0.2533, 0.516], ["O", 0.9431, 0.584, 0.8582], ["O", 0.5424, 0.0241, 0.7548], ["O", 0.4121, 0.394, 0.4821], ["Y", 0.5272, 0.492, 0.9335], ["O", 0.8247, 0.8379, 0.7468], ["O", 0.4806, 0.9035, 0.5026], ["O", 0.7009, 0.609, 0.8213], ["O", 0.0033, 0.0504, 0.5101], ["O", 0.5827, 0.3416, 0.5972], ["O", 0.1809, 0.4184, 0.9317], ["O", 0.1746, 0.5995, 0.8053], ["O", 0.1382, 0.1285, 0.9697], ["Y", 0.772, 0.5161, 0.8788], ["O", 0.9166, 0.5649, 0.7534], ["O", 0.1508, 0.5928, 0.5804], ["Y", 0.0209, 0.2588, 0.7443], ["Y", 0.7595, 0.2659, 0.9338], ["Y", 0.9835, 0.9747, 0.8183], ["O", 0.2597, 0.687, 0.7322], ["Y", 0.7703, 0.512, 0.5166], ["O", 0.8161, 0.0632, 0.8035], ["O", 0.9824, 0.7734, 0.8095], ["O", 0.551, 0.0754, 0.8651], ["O", 0.3502, 0.0828, 0.9307], ["Y", 0.2809, 0.2719, 0.6975], ["O", 0.6522, 0.8938, 0.8199], ["O", 0.5905, 0.4497, 0.8719], ["O", 0.0253, 0.7169, 0.6855], ["O", 0.4057, 0.609, 0.9035], ["O", 0.815, 0.4137, 0.5731], ["O", 0.4834, 0.7007, 0.8112], ["O", 0.4526, 0.8111, 0.576], ["Y", 0.0026, 0.0274, 0.9319], ["Y", 0.0236, 0.7523, 0.8734], ["O", 0.894, 0.6296, 0.5416], ["O", 0.0667, 0.9279, 0.7612], ["O", 0.1695, 0.8184, 0.5222], ["Y", 0.5421, 0.7271, 0.5235], ["O", 0.7338, 0.2221, 0.8696], ["O", 0.1206, 0.097, 0.5944], ["O", 0.7218, 0.4483, 0.9459], ["Y", 0.7021, 0.4969, 0.6187], ["O", 0.325, 0.8789, 0.7765], ["Y", 0.7359, 0.0152, 0.8656], ["O", 0.416, 0.0138, 0.6274], ["Y", 0.2761, 0.7269, 0.5687], ["O", 0.8617, 0.5897, 0.6296], ["Y", 0.4291, 0.7372, 0.7487], ["O", 0.171, 0.9132, 0.9287], ["O", 0.1688, 0.65, 0.893], ["O", 0.885, 0.9194, 0.5776], ["O", 0.1179, 0.5969, 0.9789], ["O", 0.8343, 0.1923, 0.6221], ["O", 0.953, 0.6982, 0.9367], ["O", 0.6204, 0.1028, 0.6587], ["O", 0.3829, 0.3898, 0.9701], ["O", 0.5617, 0.2874, 0.9368], ["O", 0.1392, 0.8911, 0.8444], ["Y", 0.7295, 0.9933, 0.7512], ["Y", 0.0363, 0.5256, 0.9218], ["Y", 0.8353, 0.6959, 0.786], ["Y", 0.1653, 0.774, 0.7861], ["O", 0.9491, 0.0865, 0.8723], ["Y", 0.2237, 0.0271, 0.7531], ["Y", 0.5343, 0.5135, 0.8082], ["O", 0.41, 0.6078, 0.5359], ["O", 0.3585, 0.3137, 0.8759], ["O", 0.3393, 0.2857, 0.761], ["O", 0.4009, 0.8856, 0.8762], ["Y", 0.7583, 0.0037, 0.6272], ["Y", 0.3102, 0.762, 0.9147], ["Y", 0.0106, 0.2553, 0.6374], ["Y", 0.4736, 0.4379, 0.5444], ["Y", 0.7464, 0.2442, 0.6818], ["O", 0.8244, 0.1944, 0.5152], ["O", 0.8603, 0.9008, 0.4678], ["Y", 0.6013, 0.7482, 0.8581], ["O", 0.6594, 0.6101, 0.5637], ["O", 0.6504, 0.0858, 0.4788], ["O", 0.3604, 0.4643, 0.8135], ["Y", 0.0678, 0.9426, 0.5616], ["O", 0.1663, 0.175, 0.8804], ["O", 0.652, 0.3619, 0.5127], ["O", 0.7052, 0.6617, 0.9037], ["Y", 0.5365, 0.2656, 0.869], ["Y", 0.025, 0.4935, 0.8034], ["O", 0.5848, 0.6186, 0.9801], ["Y", 0.5094, 0.4605, 0.6892], ["O", 0.6778, 0.8358, 0.6222], ["Y", 0.473, 0.2086, 0.6232], ["Y", 0.5127, 0.9925, 0.9256], ["O", 0.406, 0.8547, 0.9639], ["O", 0.166, 0.9281, 0.6918]]}, "structure_after_r2scan": {"lattice_angstrom": [[12.012, 0.0, 0.0], [0.0, 12.012, 0.0], [0.0, 0.0, 33.002]], "sites_fractional": [["In", 0.9927, 0.9858, 0.4549], ["In", 0.2791, 0.2904, 0.4596], ["In", 0.0091, 0.5033, 0.4527], ["In", 0.0894, 0.7085, 0.487], ["In", 0.5153, 0.99, 0.4547], ["In", 0.6996, 0.2395, 0.4709], ["In", 0.5097, 0.4993, 0.4489], ["In", 0.7446, 0.7637, 0.4617], ["P", 0.1358, 0.3807, 0.4094], ["As", 0.3739, 0.1252, 0.4161], ["P", 0.128, 0.8655, 0.4142], ["As", 0.3673, 0.639, 0.4147], ["P", 0.6312, 0.3624, 0.4085], ["As", 0.8726, 0.1389, 0.4135], ["P", 0.6284, 0.8681, 0.4068], ["As", 0.8651, 0.6274, 0.4124], ["In", 0.0068, 0.2511, 0.366], ["In", 0.245, 0.9989, 0.3679], ["In", 0.0027, 0.7499, 0.3669], ["In", 0.2546, 0.5111, 0.3655], ["In", 0.4995, 0.2426, 0.3655], ["In", 0.751, 0.0048, 0.3668], ["In", 0.4997, 0.7442, 0.3653], ["In", 0.7461, 0.4994, 0.3649], ["P", 0.125, 0.125, 0.3185], ["As", 0.375, 0.375, 0.3185], ["P", 0.125, 0.625, 0.3185], ["As", 0.375, 0.875, 0.3185], ["P", 0.625, 0.125, 0.3185], ["As", 0.875, 0.375, 0.3185], ["P", 0.625, 0.625, 0.3185], ["As", 0.875, 0.875, 0.3185], ["In", 0.004, 0.0, 0.273], ["In", 0.246, 0.25, 0.273], ["In", 0.004, 0.5, 0.273], ["In", 0.246, 0.75, 0.273], ["In", 0.504, 0.0, 0.273], ["In", 0.746, 0.25, 0.273], ["In", 0.504, 0.5, 0.273], ["In", 0.746, 0.75, 0.273], ["P", 0.125, 0.375, 0.2275], ["As", 0.375, 0.125, 0.2275], ["P", 0.125, 0.875, 0.2275], ["As", 0.375, 0.625, 0.2275], ["P", 0.625, 0.375, 0.2275], ["As", 0.875, 0.125, 0.2275], ["P", 0.625, 0.875, 0.2275], ["As", 0.875, 0.625, 0.2275], ["In", 0.004, 0.25, 0.182], ["In", 0.246, 0.0, 0.182], ["In", 0.004, 0.75, 0.182], ["In", 0.246, 0.5, 0.182], ["In", 0.504, 0.25, 0.182], ["In", 0.746, 0.0, 0.182], ["In", 0.504, 0.75, 0.182], ["In", 0.746, 0.5, 0.182], ["P", 0.125, 0.125, 0.1365], ["As", 0.375, 0.375, 0.1365], ["P", 0.125, 0.625, 0.1365], ["As", 0.375, 0.875, 0.1365], ["P", 0.625, 0.125, 0.1365], ["As", 0.875, 0.375, 0.1365], ["P", 0.625, 0.625, 0.1365], ["As", 0.875, 0.875, 0.1365], ["In", 0.0108, 0.9925, 0.0906], ["In", 0.25, 0.2466, 0.0884], ["In", 0.0002, 0.5034, 0.0888], ["In", 0.2424, 0.7512, 0.0892], ["In", 0.5055, 0.0024, 0.0884], ["In", 0.7407, 0.2547, 0.0924], ["In", 0.4996, 0.5038, 0.0907], ["In", 0.748, 0.7505, 0.0887], ["P", 0.1266, 0.3789, 0.0437], ["As", 0.3752, 0.1187, 0.0387], ["P", 0.1334, 0.8811, 0.0409], ["As", 0.3616, 0.6166, 0.0449], ["P", 0.6231, 0.3781, 0.0458], ["As", 0.8733, 0.1243, 0.0518], ["P", 0.6338, 0.8825, 0.0411], ["As", 0.8808, 0.6357, 0.0388], ["In", 0.018, 0.2288, 0.0068], ["In", 0.255, 0.9912, 0.984], ["In", 0.0224, 0.7612, 0.9897], ["In", 0.2411, 0.4945, 0.9899], ["In", 0.489, 0.2714, 0.9982], ["In", 0.7702, 0.0117, 0.9964], ["In", 0.4923, 0.7532, 0.0065], ["In", 0.7193, 0.5282, 0.0017], ["Y", 0.7498, 0.2464, 0.8043], ["Y", 0.2601, 0.5044, 0.8674], ["O", 0.4702, 0.2716, 0.6926], ["O", 0.9055, 0.3129, 0.6943], ["O", 0.3124, 0.0807, 0.8205], ["O", 0.5716, 0.3101, 0.8042], ["O", 0.5397, 0.5728, 0.6445], ["Y", 0.783, 0.7928, 0.9317], ["Y", 0.7834, 0.9953, 0.5221], ["O", 0.1765, 0.8629, 0.6133], ["O", 0.3263, 0.078, 0.7077], ["O", 0.1176, 0.3867, 0.8503], ["Y", 0.2234, 0.0293, 0.647], ["O", 0.9174, 0.1904, 0.957], ["O", 0.1741, 0.2436, 0.5053], ["Y", 0.2439, 0.2572, 0.8216], ["Y", 0.9849, 0.2662, 0.8688], ["O", 0.7019, 0.8138, 0.5232], ["O", 0.8545, 0.8632, 0.876], ["Y", 0.2362, 0.491, 0.6263], ["Y", 0.9402, 0.5326, 0.6861], ["Y", 0.4798, 0.9937, 0.69], ["O", 0.4655, 0.5465, 0.7464], ["O", 0.6769, 0.4083, 0.6799], ["O", 0.4754, 0.8147, 0.6962], ["Y", 0.5016, 0.7422, 0.6353], ["Y", 0.2328, 0.2292, 0.5696], ["O", 0.1194, 0.3953, 0.7565], ["O", 0.6263, 0.6076, 0.4789], ["O", 0.6347, 0.8749, 0.9053], ["O", 0.3239, 0.3845, 0.5832], ["Y", 0.2384, 0.9999, 0.8773], ["Y", 0.7161, 0.2482, 0.5705], ["Y", 0.9775, 0.503, 0.5824], ["O", 0.1039, 0.1819, 0.6957], ["O", 0.9247, 0.4111, 0.4953], ["O", 0.2807, 0.2145, 0.6363], ["O", 0.8979, 0.9134, 0.969], ["Y", 0.2515, 0.2499, 0.9322], ["O", 0.6937, 0.1847, 0.7454], ["Y", 0.4828, 0.9872, 0.564], ["O", 0.6574, 0.0583, 0.572], ["Y", 0.4991, 0.2085, 0.7542], ["O", 0.3057, 0.4452, 0.6888], ["O", 0.8997, 0.3834, 0.9077], ["Y", 0.1837, 0.7549, 0.6731], ["Y", 0.9558, 0.8787, 0.7115], ["O", 0.089, 0.1417, 0.7932], ["O", 0.0439, 0.3148, 0.5758], ["O", 0.3991, 0.1497, 0.5633], ["O", 0.6981, 0.0732, 0.9437], ["O", 0.8256, 0.0008, 0.6936], ["O", 0.9133, 0.3226, 0.807], ["Y", 0.2739, 0.4979, 0.7571], ["Y", 0.456, 0.9608, 0.8178], ["O", 0.0582, 0.4432, 0.6456], ["O", 0.3077, 0.6645, 0.635], ["Y", 0.7859, 0.7405, 0.5794], ["Y", 0.991, 0.247, 0.5179], ["O", 0.9313, 0.568, 0.863], ["O", 0.5284, 0.0249, 0.7567], ["O", 0.4047, 0.3919, 0.4835], ["Y", 0.5155, 0.4904, 0.9366], ["O", 0.8127, 0.8302, 0.7497], ["O", 0.4733, 0.8994, 0.5046], ["O", 0.6964, 0.5984, 0.8206], ["O", 0.996, 0.048, 0.5143], ["O", 0.5728, 0.3385, 0.5994], ["O", 0.1681, 0.4202, 0.9358], ["O", 0.1819, 0.5882, 0.8068], ["O", 0.1364, 0.132, 0.9754], ["Y", 0.7601, 0.5046, 0.8803], ["O", 0.9016, 0.5404, 0.7515], ["O", 0.1415, 0.5874, 0.581], ["Y", 0.0081, 0.2626, 0.7464], ["Y", 0.7556, 0.2618, 0.9354], ["Y", 0.9826, 0.0051, 0.8195], ["O", 0.2509, 0.6826, 0.7343], ["Y", 0.7601, 0.5066, 0.5187], ["O", 0.8076, 0.0666, 0.8057], ["O", 0.9864, 0.7099, 0.8048], ["O", 0.541, 0.0747, 0.8662], ["O", 0.3372, 0.0785, 0.9331], ["Y", 0.2708, 0.2657, 0.6996], ["O", 0.64, 0.8981, 0.8179], ["O", 0.57, 0.451, 0.8745], ["O", 0.0142, 0.7094, 0.6895], ["O", 0.3726, 0.5923, 0.9148], ["O", 0.8056, 0.4096, 0.5748], ["O", 0.4772, 0.6931, 0.8137], ["O", 0.4399, 0.8072, 0.5777], ["Y", 0.0058, 0.0409, 0.934], ["Y", 0.9984, 0.7475, 0.8701], ["O", 0.8888, 0.6261, 0.5415], ["O", 0.0526, 0.9171, 0.7662], ["O", 0.1414, 0.8152, 0.5296], ["Y", 0.5309, 0.7229, 0.526], ["O", 0.7227, 0.2328, 0.8707], ["O", 0.1065, 0.0962, 0.6], ["O", 0.7104, 0.4454, 0.9467], ["Y", 0.6909, 0.4929, 0.6204], ["O", 0.3146, 0.8745, 0.7784], ["Y", 0.7298, 0.016, 0.8697], ["O", 0.407, 0.0069, 0.6297], ["Y", 0.2646, 0.725, 0.5724], ["O", 0.852, 0.5848, 0.6301], ["Y", 0.4196, 0.7332, 0.7513], ["O", 0.1577, 0.9077, 0.9352], ["O", 0.1489, 0.647, 0.889], ["O", 0.8716, 0.9159, 0.581], ["O", 0.1554, 0.6454, 0.9725], ["O", 0.8243, 0.1868, 0.6244], ["O", 0.9448, 0.6946, 0.9365], ["O", 0.6096, 0.1007, 0.6603], ["O", 0.3766, 0.3858, 0.9718], ["O", 0.5576, 0.2772, 0.9395], ["O", 0.1105, 0.889, 0.8471], ["Y", 0.716, 0.9858, 0.7569], ["Y", 0.0243, 0.5261, 0.921], ["Y", 0.824, 0.6765, 0.7811], ["Y", 0.1577, 0.7644, 0.7887], ["O", 0.9224, 0.0873, 0.8773], ["Y", 0.2103, 0.0206, 0.7549], ["Y", 0.526, 0.5057, 0.81], ["O", 0.4017, 0.6022, 0.54], ["O", 0.3432, 0.2986, 0.8782], ["O", 0.3269, 0.2691, 0.7631], ["O", 0.3871, 0.8897, 0.8779], ["Y", 0.7471, 0.9981, 0.6301], ["Y", 0.2701, 0.7385, 0.9285], ["Y", 0.0015, 0.2471, 0.639], ["Y", 0.4629, 0.432, 0.5467], ["Y", 0.7364, 0.2395, 0.6839], ["O", 0.8139, 0.1884, 0.5182], ["O", 0.867, 0.8837, 0.4748], ["Y", 0.6089, 0.7469, 0.8543], ["O", 0.6529, 0.6061, 0.5655], ["O", 0.6469, 0.0775, 0.4798], ["O", 0.3544, 0.4476, 0.8154], ["Y", 0.0526, 0.9425, 0.5679], ["O", 0.1386, 0.1593, 0.888], ["O", 0.6408, 0.3575, 0.5145], ["O", 0.7018, 0.6564, 0.9027], ["Y", 0.526, 0.2626, 0.8721], ["Y", 0.0191, 0.5013, 0.8052], ["O", 0.5832, 0.6221, 0.9803], ["Y", 0.4985, 0.4572, 0.6903], ["O", 0.6657, 0.8306, 0.6233], ["Y", 0.4636, 0.2033, 0.6254], ["Y", 0.494, 0.9784, 0.9235], ["O", 0.3932, 0.8524, 0.967], ["O", 0.1519, 0.9217, 0.6959]]}, "definitions": "The barrier for holes is the channel's valence edge less the insulator's, and that for electrons is the insulator's conduction edge less the channel's. By our own rule, the glass's valence edge passes over one filled level for every 20 anions, which in oxides usually puts it 0.2 to 0.7 eV under the highest, and with nitrogen can put it further. Its conduction edge passes over up to as many empty levels that are spread over fewer than ten atoms.", "run_times": ["r²SCAN and HSE06 on the channel's crystal in our DFT code (8 atoms): 118 s on 16 vCPUs (AMD EPYC).", "melt, quench and vibrations of the glass with PET-MAD, 6 runs (100 atoms): 794 to 1,457 s each on 4 vCPUs (AMD EPYC, Intel Xeon).", "r²SCAN relaxation of the glass in our DFT code, 6 runs (100 atoms): 71 to 793 s each on 16 vCPUs (AMD EPYC, Intel Xeon).", "levels of the glass in our DFT code, once with HSE06 and twice with dielectric-dependent PBE0, 6 runs (100 atoms): 268 to 374 s each on 16 vCPUs (AMD EPYC, Intel Xeon).", "melt and quench of the insulator on the channel with PET-MAD, 10 runs (240 atoms): 604 to 1,366 s each on 16 vCPUs (AMD EPYC, Intel Xeon).", "r²SCAN relaxation of the stack in our DFT code, 10 runs (240 atoms): 256 to 524 s each on 16 vCPUs (AMD EPYC, Intel Xeon)."]}